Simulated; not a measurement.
{"formula": "C8H8N4S", "space_group": "P-1", "property": "orbital make-up of the electronic states", "method": {"name": "r²SCAN+rVV10, with Löwdin's projections of the states", "program": "our DFT code", "known_error": "In our tests on 61 crystals, our DFT code and VASP agreed within 0.05 eV on a centre and 1 point on a share nine times in ten, but another choice of orbitals often changes a share by 10 to 60% of itself, and typically moves a centre by 0.1 eV, or by 0.3 for an early metal's d and 0.7 for a metal's p."}, "notes": ["Our DFT code projects the states on free atoms' orbitals, made orthogonal by Löwdin's method, and our own script averages over energy, so counts and shares are approximate.", "A shell's centre is the mean energy of the middle 80% of its filled states, over all its element's atoms, and its marks are the means around their 10% and 90% points. Its count includes its share of the bonds, so a formally empty shell has one too.", "Energies are from the valence-band top, and states are counted down to −12 eV. A shell may have gaps between its marks, so its centre is a mean and needn't be a level. Weight in a distant band can pull a mark far out, and the centre too.", "The shares of the highest filled and the lowest empty state are means over any states that are degenerate with them. Those within 0.3 eV can differ, since a flatter band nearby can outweigh that state.", "The rest of the states lies in shells that aren't named, such as most elements' outer s, or in no orbital, as between the atoms.", "The remaining notes are on the crystal's structure and ground state.", "In a crystal of molecules, the gap in r²SCAN+rVV10 was typically 35 to 45% narrower than by G₀W₀ in our tests."], "caution": "Some of these results are doubtful; see the notes after them.", "structure": {"cell": {"a": 6.169, "b": 6.784, "c": 9.871, "alpha": 83.7, "beta": 84.53, "gamma": 76.97}, "sites": [["C", "2i", 0.0316, 0.2082, 0.0996], ["C", "2i", 0.0553, 0.6351, 0.2742], ["C", "2i", 0.0707, 0.2503, 0.952], ["C", "2i", 0.1022, 0.6747, 0.1345], ["C", "2i", 0.1336, 0.8228, 0.689], ["C", "2i", 0.1638, 0.3301, 0.6701], ["C", "2i", 0.2917, 0.2135, 0.8947], ["C", "2i", 0.3369, 0.2531, 0.7554], ["H", "2i", 0.1778, 0.0491, 0.3907], ["H", "2i", 0.1915, 0.5777, 0.3398], ["H", "2i", 0.2016, 0.3609, 0.5614], ["H", "2i", 0.272, 0.6492, 0.0905], ["H", "2i", 0.4278, 0.1555, 0.9597], ["H", "2i", 0.4448, 0.5577, 0.8359], ["H", "2i", 0.4803, 0.7912, 0.8278], ["H", "2i", 0.5083, 0.2226, 0.7127], ["N", "2i", 0.0895, 0.1208, 0.3092], ["N", "2i", 0.1704, 0.7646, 0.8246], ["N", "2i", 0.1927, 0.1368, 0.1817], ["N", "2i", 0.3814, 0.6956, 0.8722], ["S", "2i", 0.3327, 0.8203, 0.5619]], "relaxed_in": "r²SCAN+rVV10", "starting_structure": "a measured one from the Crystallography Open Database"}, "values": {"filled_shells": {"C 2p": {"electrons_per_atom": 2.6, "centre_eV": -5.25, "lower_mark_eV": -9.8, "upper_mark_eV": -1.6}, "H 1s": {"electrons_per_atom": 0.6, "centre_eV": -6.71, "lower_mark_eV": -10.3, "upper_mark_eV": -3.6}, "N 2p": {"electrons_per_atom": 3.3, "centre_eV": -5.87, "lower_mark_eV": -10.2, "upper_mark_eV": -1.6}, "S 3p": {"electrons_per_atom": 4.4, "centre_eV": -1.66, "lower_mark_eV": -5.2, "upper_mark_eV": -0.2}}, "shares_within_0.3_eV_of_the_valence_band_top_percent": {"S 3p": 56, "N 2p": 28, "C 2p": 14, "H 1s": 1, "the rest": 2}, "shares_within_0.3_eV_of_the_conduction_band_bottom_percent": {"C 2p": 69, "N 2p": 25, "H 1s": 1, "S 3p": 1, "the rest": 4}, "shares_of_the_highest_filled_state_percent": {"S 3p": 57, "N 2p": 26, "C 2p": 15, "H 1s": 1, "the rest": 1}, "shares_of_the_lowest_empty_state_percent": {"C 2p": 66, "N 2p": 28, "H 1s": 1, "the rest": 4}}, "ground_state": {"method": "r²SCAN+rVV10", "program": "our DFT code", "energy_above_hull_meV_per_atom": 235, "magnetic_order": "none"}, "notes_on_the_results": {"notes": ["What a shell has below the lowest energy that is counted, as in the 2s bands of N, O and F, is left out, so its count can be short. That limit may run through a band here, so the marks and centres of H 1s and N 2p may depend on it.", "The remaining notes are on the crystal's structure and ground state.", "Its volume ends 6% smaller than in the measured structure from which it began. The calculation leaves out thermal and zero-point expansion."]}, "run_times": {"this_property": ["Our DFT code, r²SCAN+rVV10 single point with density of states (42 atoms, 60 k-points, 540-point k-mesh for the density of states): 77 s on 16 vCPUs (AMD EPYC)."]}}